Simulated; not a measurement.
{"subject": "A step of wet etching: the Si–Sb bond of SiF₃–SbH₂, attacked in water by HO₂⁻, as an oxidant, with 3 further water molecules", "context": "The cluster is a free molecule that stands for one site of antimony-doped silicon, with no lattice to hold it. The etchant is met in the SC-1 clean. Clusters and etchants are crossed systematically, so this needn't be a workable etch, and one step's rate isn't a film's etch rate.", "cluster_smiles": "F[Si:1](F)(F)[SbH2:2]", "etchant_smiles": "[O-:3][OH:4]", "numbered_atoms": "1 is the centre, 2 leaves it, and 3 or an atom like it attacks, and parts from 4. Protons on N, O, S and halogens are free to move, so the names are of the starting forms.", "total_charge": -1, "method": {"search": "A learned potential (OrbMol-v2), with a correction for the solvent that we fitted to DFT, searched at random for the complexes, intermediates and saddles, with protons passing directly or by way of the other molecules. It kept only paths on which the named etchant breaks the named bond, though a water may bind the centre too, and which leave the cluster's other bonds whole. So an attack by another of the molecules, on another bond or on a capping group may be faster. Most of that search ran on a quicker network that we taught to copy the potential, which then refined the lowest. All structures are closed shells, so no path by way of radicals, or of the solid's own electrons and holes, was searched.", "structures_and_vibrations": "B3LYP-D4 in PySCF, in a C-PCM continuum of water with SMD's radii (but at least 2 Å for metals), then converged the lowest candidates, followed each saddle downhill to both its ends by relaxations in short steps, and gave the vibrations, by differences of its forces. Its basis is def2-SVP on H to F, and def2-TZVP on heavier atoms without the main groups' f functions, with diffuse functions on N, chalcogens and halogens. Every structure, vibration and energy here is from DFT or beyond. ", "energies": "Final energies are single points by PySCF, in the def2-TZVPD basis with density fitting, in SMD's continuum of water at 25 °C, with SMD18's radii for Br and I and at least 2 Å for each metal. Elements past Kr have def2's scalar-relativistic core potentials, and there is no other relativity, no spin–orbit coupling and no counterpoise correction. The second continuum is C-PCM, with 1.2 times the van der Waals radii (1.32 Å for H, and at least 2.4 Å for metals) and no surface tensions. The values in a vacuum are on the same structures. There most ions with two or more negative charges don't bind their last electrons, which only the basis holds in. CCSD(T) is a composite estimate of its basis limit in a vacuum, with ωB97M-V's solvation energy added: Hartree–Fock in quadruple zeta, MP2's correlation extrapolated from triple and quadruple zeta (both by PySCF), and Psi4's DLPNO-CCSD(T) less its local MP2 in triple zeta, with its normal cut-offs, but for a tight one on pairs and looser ones on triples. The bases are jun-cc-pV(n+d)Z for H, B to F and Al to Cl, cc-pwCVnZ for the d block, and aug-cc-pwCVnZ less its highest diffuse shell for the heavier p block, with core potentials from Cu on. The d block's outer cores and the heavier p block's d shells are correlated, and other cores are frozen. On 14 small reactions of ours, the local approximation was 0.014 eV (0.6% of their mean size) from canonical CCSD(T) on average, and at most 0.04 eV (3%), and bound every complex a little too weakly.", "charges_and_bond_orders": "Charges, Wiberg's bond orders (both in intrinsic atomic orbitals) and frontier levels are ωB97M-V's in SMD. Atoms are numbered by their lines in that point's own structure, and angles are in degrees.", "free_energies": "A free energy adds to each method's energy the zero-point and thermal terms of a rigid rotor and harmonic oscillator, with Grimme's free-rotor entropy for soft modes, at 1 mol/L. Each state is the lowest arrangement that was found for it, with no symmetry number or entropy of conformers, so values are for one bond. Changes of conformer and of hydrogen bonds, the moves of protons away from an intermediate's centre or within the reactants' and products' complexes, and a metal's uptake of water are all taken to be fast.", "barriers_and_rates": "The barrier is the largest rise in free energy along the path, from the separate reactants, their complex, or any intermediate that is reached before that rise's top. B3LYP-D4, with estimated thermal terms, judges which minima off the path are so reached. But where such a minimum seemed deep enough to raise the barrier, and its way in lay within about 30 kJ/mol of that top, ωB97M-V at 25 °C settles it for all methods. Every method's barrier is along the path that is lowest by ωB97M-V, which needn't be its own lowest. Rates are Eyring's, with no tunnelling or recrossing. The continuum is that of pure water at 25 °C at every temperature, which is a rough stand-in for a hot or concentrated bath, and its own entropy is counted in the energy. Bringing molecules together costs a gas's entropy here, so a barrier from the separate reactants probably grows too fast with temperature, by roughly 15 kJ/mol in 100 K, and these rates give no reliable activation energy."}, "known_errors": "These calculations missed their check against measurements, in every method. On 31 measured rates of molecules in water, ωB97M-V's barriers are 13 kJ/mol (17%) off on average, which is over a hundredfold in rate. It orders 49 of 53 clearly different pairs of molecules' rates rightly, but its differences are about as far off as the measured ones are large. Against 19 etch rates of Si, Ge and their compounds, each taken as one site's barrier, it's 27 kJ/mol (30%) off, and orders only 16 of 21 clear pairs rightly, so it doesn't predict selectivities. Its 22 activation energies are 30 kJ/mol (51%) too low on average. No molecule tested an oxidation, fluoride's attack on Si, or any bond of Si or Ge but Si–O, and nothing tested HfO₂, ZrO₂, a low-k film or any III–V compound but AlN. In our oxidations by peroxides, ωB97M-V is on average 14 kJ/mol (about 12% of the barrier) above CCSD(T) at 100 highest saddles whose O–O is over 1.7 Å, by up to 49, but on average level with it at 292 shorter ones. So a barrier with a long O–O is probably too high, and its choice between two mechanisms with unlike O–O lengths is unreliable. The products' complex is the lowest oxidised form that was found, which may lie further steps beyond the last saddle. In our own tests, three new searches in place of the one, with an earlier and less thorough way of following them up, moved 102 barriers by 4 kJ/mol (6%) on average, 13 of them by over 10, and by at most 26. Converging and vibrating the structures again in a triple-zeta basis on every atom moved 21 smaller cases' barriers by 1.2 kJ/mol (1.4%) on average, and by at most 4. The forces leave out the grid's response. Adding it, on a finer grid, moved 34 structures' free energies by 0.3 kJ/mol on average (0.4% of a typical barrier), and by at most 3.", "separate_reactants": {"about": "The zero of every level is the cluster alone at 1 mol/L, and the etchant together with its waters at 1 mol/L, each in the continuum. The etchant's waters are arranged as in a further search, for forms with fewer hydrogen bonds, whose softer vibrations lower the free energy. ", "cluster": {"centre": "Si2", "centre's_charge": 1.63, "centre's_neighbours": [{"atoms": "Si2–Sb5", "group": "SbH₂, which leaves", "length_ang": 2.571, "bond_order": 0.98, "charge": 0.29}, {"atoms": "Si2–F1", "group": "F", "length_ang": 1.61, "bond_order": 0.63, "charge": -0.58, "hydrogen_bonds_accepted": 0, "angle_from_the_leaving_atom": 114}, {"atoms": "Si2–F3", "group": "F", "length_ang": 1.61, "bond_order": 0.63, "charge": -0.58, "hydrogen_bonds_accepted": 0, "angle_from_the_leaving_atom": 117}, {"atoms": "Si2–F4", "group": "F", "length_ang": 1.61, "bond_order": 0.63, "charge": -0.58, "hydrogen_bonds_accepted": 0, "angle_from_the_leaving_atom": 113}], "highest_filled_eV": -9.623, "lowest_empty_eV": 0.764}, "etchant_with_its_waters": {"molecules": "HO₂⁻ + 3 H₂O", "highest_filled_eV": -8.871, "imaginary_modes_counted_as_real_per_cm": ["54i"]}}, "mechanism": "oxidation in several steps", "lowest_path_found": [{"point": "the reactants' complex", "molecules": "SbSiH₂F₃ + HO₂⁻ + 3 H₂O", "free_energy_at_25_C_kJ_per_mol": {"ωB97M-V": 32.2, "PBE0-D3(BJ)": 36.4, "r²SCAN-D4": 30.7, "LC-ωPBE-D3(BJ)": 34.5, "ωB97M-V in C-PCM": 33.6}, "energy_without_thermal_terms_by_ωB97M-V_kJ_per_mol": -25.6, "centre": "Si2", "centre's_charge": 1.61, "centre's_neighbours": [{"atoms": "Si2–Sb5", "group": "SbH₂, which leaves", "length_ang": 2.566, "bond_order": 0.97, "charge": 0.28}, {"atoms": "Si2–F1", "group": "F", "length_ang": 1.607, "bond_order": 0.63, "charge": -0.58, "hydrogen_bonds_accepted": 0, "angle_from_the_leaving_atom": 117}, {"atoms": "Si2–F3", "group": "F", "length_ang": 1.615, "bond_order": 0.63, "charge": -0.58, "hydrogen_bonds_accepted": 0, "angle_from_the_leaving_atom": 111}, {"atoms": "Si2–F4", "group": "F", "length_ang": 1.612, "bond_order": 0.63, "charge": -0.58, "hydrogen_bonds_accepted": 0, "angle_from_the_leaving_atom": 116}]}, {"point": "held point 1", "what": "No lower saddle was found for this part, in which Si2–O6 forms. In its place this is the structure relaxed with Si2–O6 held apart, from which DFT falls to the bonded side when it's let go.", "force_left_on_that_bond_eV_per_ang": 0.08, "free_energy_at_25_C_kJ_per_mol": {"ωB97M-V": 32.5, "PBE0-D3(BJ)": 35.6, "r²SCAN-D4": 30.9, "LC-ωPBE-D3(BJ)": 35.6, "ωB97M-V in C-PCM": 35.8}, "energy_without_thermal_terms_by_ωB97M-V_kJ_per_mol": -25.3, "centre": "Si2", "centre's_charge": 1.61, "centre's_neighbours": [{"atoms": "Si2–Sb5", "group": "SbH₂, which leaves", "length_ang": 2.569, "bond_order": 0.98, "charge": 0.28}, {"atoms": "Si2–F1", "group": "F", "length_ang": 1.611, "bond_order": 0.63, "charge": -0.58, "hydrogen_bonds_accepted": 0, "angle_from_the_leaving_atom": 113}, {"atoms": "Si2–F3", "group": "F", "length_ang": 1.612, "bond_order": 0.63, "charge": -0.57, "hydrogen_bonds_accepted": 0, "angle_from_the_leaving_atom": 117}, {"atoms": "Si2–F4", "group": "F", "length_ang": 1.614, "bond_order": 0.62, "charge": -0.57, "hydrogen_bonds_accepted": 1, "angle_from_the_leaving_atom": 115}, {"atoms": "Si2–O6", "group": "O(O)", "length_ang": 3.367, "bond_order": 0, "charge": -0.56, "hydrogen_bonds_accepted": 3, "angle_from_the_leaving_atom": 71}]}, {"point": "intermediate 1", "what": "an adduct", "molecules": "SbSiH₃O₂F₃⁻ + 3 H₂O", "free_energy_at_25_C_kJ_per_mol": {"ωB97M-V": -37.5, "PBE0-D3(BJ)": -34.1, "r²SCAN-D4": -44.3, "LC-ωPBE-D3(BJ)": -31.9, "ωB97M-V in C-PCM": -55.4}, "energy_without_thermal_terms_by_ωB97M-V_kJ_per_mol": -114.6, "centre": "Si2", "centre's_charge": 1.64, "centre's_neighbours": [{"atoms": "Si2–Sb5", "group": "SbH₂, which leaves", "length_ang": 2.625, "bond_order": 0.86, "charge": 0.09}, {"atoms": "Si2–F1", "group": "F", "length_ang": 1.704, "bond_order": 0.5, "charge": -0.65, "hydrogen_bonds_accepted": 0, "angle_from_the_leaving_atom": 88}, {"atoms": "Si2–F3", "group": "F", "length_ang": 1.656, "bond_order": 0.57, "charge": -0.6, "hydrogen_bonds_accepted": 1, "angle_from_the_leaving_atom": 124}, {"atoms": "Si2–F4", "group": "F", "length_ang": 1.645, "bond_order": 0.58, "charge": -0.61, "hydrogen_bonds_accepted": 0, "angle_from_the_leaving_atom": 128}, {"atoms": "Si2–O7", "group": "O(O)", "length_ang": 1.769, "bond_order": 0.56, "charge": -0.56, "hydrogen_bonds_accepted": 1, "angle_from_the_leaving_atom": 86}], "imaginary_modes_counted_as_real_per_cm": ["10i"]}, {"point": "saddle 1", "what": "Between the two ends of its descents, Sb5–O6 forms, Si2–Sb5 breaks, O6–O7 breaks and H19 moves from O10 to O7.", "unstable_mode_per_cm": "275i", "that_mode_mostly_changes": ["O6–O7", "Sb5–O6"], "free_energy_at_25_C_kJ_per_mol": {"ωB97M-V": -12.7, "PBE0-D3(BJ)": -18.9, "r²SCAN-D4": -48.7, "LC-ωPBE-D3(BJ)": 5.5, "ωB97M-V in C-PCM": -31.7}, "energy_without_thermal_terms_by_ωB97M-V_kJ_per_mol": -84.1, "centre": "Si2", "centre's_charge": 1.77, "centre's_neighbours": [{"atoms": "Si2–Sb5", "group": "SbH₂, which leaves", "length_ang": 2.737, "bond_order": 0.66, "charge": 0.0}, {"atoms": "Si2–F1", "group": "F", "length_ang": 1.643, "bond_order": 0.57, "charge": -0.6, "hydrogen_bonds_accepted": 0, "angle_from_the_leaving_atom": 90}, {"atoms": "Si2–F3", "group": "F", "length_ang": 1.645, "bond_order": 0.57, "charge": -0.6, "hydrogen_bonds_accepted": 0, "angle_from_the_leaving_atom": 90}, {"atoms": "Si2–F4", "group": "F", "length_ang": 1.656, "bond_order": 0.56, "charge": -0.62, "hydrogen_bonds_accepted": 0, "angle_from_the_leaving_atom": 176}, {"atoms": "Si2–O6", "group": "O(O)", "length_ang": 1.672, "bond_order": 0.71, "charge": -0.6, "hydrogen_bonds_accepted": 0, "angle_from_the_leaving_atom": 80}], "other_changing_bonds": [{"atoms": "Sb5–O6", "length_ang": 2.942, "bond_order": 0.11}, {"atoms": "O6–O7", "length_ang": 1.599, "bond_order": 0.85}]}, {"point": "the products' complex", "molecules": "SbSiH₃O₂F₃⁻ + 3 H₂O", "free_energy_at_25_C_kJ_per_mol": {"ωB97M-V": -472.9, "PBE0-D3(BJ)": -447.8, "r²SCAN-D4": -466.0, "LC-ωPBE-D3(BJ)": -466.1, "ωB97M-V in C-PCM": -479.3}, "energy_without_thermal_terms_by_ωB97M-V_kJ_per_mol": -558.6, "centre": "Si2", "centre's_charge": 1.97, "centre's_neighbours": [{"atoms": "Si2–Sb5", "group": "SbH₂(O), which leaves", "length_ang": 3.298, "bond_order": 0, "charge": 0.83}, {"atoms": "Si2–F1", "group": "F", "length_ang": 1.715, "bond_order": 0.48, "charge": -0.62, "hydrogen_bonds_accepted": 1}, {"atoms": "Si2–F3", "group": "F", "length_ang": 1.733, "bond_order": 0.48, "charge": -0.65, "hydrogen_bonds_accepted": 0}, {"atoms": "Si2–F4", "group": "F", "length_ang": 1.646, "bond_order": 0.58, "charge": -0.61, "hydrogen_bonds_accepted": 0}, {"atoms": "Si2–O7", "group": "O(Sb)", "length_ang": 1.646, "bond_order": 0.75, "charge": -1.0, "hydrogen_bonds_accepted": 1}, {"atoms": "Si2–O10", "group": "OH", "length_ang": 1.681, "bond_order": 0.68, "charge": -0.89, "hydrogen_bonds_accepted": 1}]}], "barrier": {"at_25_C_kJ_per_mol": {"ωB97M-V": 32.5, "PBE0-D3(BJ)": 36.4, "r²SCAN-D4": 30.9, "LC-ωPBE-D3(BJ)": 37.4, "ωB97M-V in C-PCM": 35.8}, "range_over_the_methods_kJ_per_mol": 6.5, "that_range_as_percent_of_ωB97M-V's_barrier": 20, "by_ωB97M-V_it_runs": "from the separate reactants to held point 1", "its_parts_by_ωB97M-V_kJ_per_mol": {"energy_in_a_vacuum": -44.9, "the_continuum": 19.7, "zero_point_energy": 5.4, "thermal_enthalpy": 1.1, "minus_T_times_entropy": 51.2}, "the_same_rise_by_the_structures'_B3LYP-D4_kJ_per_mol": 33.8}, "rates": [{"celsius": 25, "barrier_by_ωB97M-V_kJ_per_mol": 32.5, "log10_of_the_rate_per_second_with_1_mol_per_L_of_etchant": {"ωB97M-V": 7.1, "PBE0-D3(BJ)": 6.4, "r²SCAN-D4": 7.4, "LC-ωPBE-D3(BJ)": 6.2, "ωB97M-V in C-PCM": 6.5}, "log10_of_the_dilute_rate_constant_from_the_separate_reactants_by_ωB97M-V_L_per_mol_s": 7.1}, {"celsius": 80, "barrier_by_ωB97M-V_kJ_per_mol": 42.2, "log10_of_the_rate_per_second_with_1_mol_per_L_of_etchant": {"ωB97M-V": 6.6, "PBE0-D3(BJ)": 6.1, "r²SCAN-D4": 6.9, "LC-ωPBE-D3(BJ)": 6.2, "ωB97M-V in C-PCM": 6.1}}], "other_minima": [{"point": "intermediate 2", "what": "an adduct", "molecules": "SbSiH₅O₃F₃⁻ + 2 H₂O", "free_energy_at_25_C_kJ_per_mol": {"ωB97M-V": -16.6, "PBE0-D3(BJ)": -9.0, "r²SCAN-D4": -24.5, "LC-ωPBE-D3(BJ)": -10.3, "ωB97M-V in C-PCM": -33.5}, "energy_without_thermal_terms_by_ωB97M-V_kJ_per_mol": -101.9, "centre": "Si2", "centre's_charge": 1.66, "centre's_neighbours": [{"atoms": "Si2–Sb5", "group": "SbH₂, which leaves", "length_ang": 2.685, "bond_order": 0.76, "charge": -0.02}, {"atoms": "Si2–F1", "group": "F", "length_ang": 1.689, "bond_order": 0.51, "charge": -0.64, "hydrogen_bonds_accepted": 0, "angle_from_the_leaving_atom": 91}, {"atoms": "Si2–F3", "group": "F", "length_ang": 1.689, "bond_order": 0.52, "charge": -0.64, "hydrogen_bonds_accepted": 0, "angle_from_the_leaving_atom": 94}, {"atoms": "Si2–F4", "group": "F", "length_ang": 1.691, "bond_order": 0.51, "charge": -0.62, "hydrogen_bonds_accepted": 0, "angle_from_the_leaving_atom": 172}, {"atoms": "Si2–O7", "group": "O(O)", "length_ang": 1.784, "bond_order": 0.54, "charge": -0.55, "hydrogen_bonds_accepted": 1, "angle_from_the_leaving_atom": 85}, {"atoms": "Si2–O8", "group": "OH₂", "length_ang": 2.039, "bond_order": 0.32, "charge": -0.71, "hydrogen_bonds_accepted": 0, "angle_from_the_leaving_atom": 91}]}], "ways_into_side_wells": [{"from": "intermediate 1", "to": "intermediate 2", "point": "saddle 2", "what": "Between the two ends of its descents, Si2–O8 forms.", "unstable_mode_per_cm": "69i", "that_mode_mostly_changes": ["Si2–O8"], "free_energy_at_25_C_kJ_per_mol": {"ωB97M-V": -15.3, "PBE0-D3(BJ)": -7.3, "r²SCAN-D4": -22.5, "LC-ωPBE-D3(BJ)": -6.0, "ωB97M-V in C-PCM": -32.1}, "energy_without_thermal_terms_by_ωB97M-V_kJ_per_mol": -94.6, "centre": "Si2", "centre's_charge": 1.65, "centre's_neighbours": [{"atoms": "Si2–Sb5", "group": "SbH₂, which leaves", "length_ang": 2.657, "bond_order": 0.81, "charge": 0.05}, {"atoms": "Si2–F1", "group": "F", "length_ang": 1.683, "bond_order": 0.52, "charge": -0.63, "hydrogen_bonds_accepted": 0, "angle_from_the_leaving_atom": 90}, {"atoms": "Si2–F3", "group": "F", "length_ang": 1.658, "bond_order": 0.56, "charge": -0.62, "hydrogen_bonds_accepted": 0, "angle_from_the_leaving_atom": 101}, {"atoms": "Si2–F4", "group": "F", "length_ang": 1.669, "bond_order": 0.54, "charge": -0.61, "hydrogen_bonds_accepted": 0, "angle_from_the_leaving_atom": 161}, {"atoms": "Si2–O7", "group": "O(O)", "length_ang": 1.763, "bond_order": 0.57, "charge": -0.55, "hydrogen_bonds_accepted": 1, "angle_from_the_leaving_atom": 85}, {"atoms": "Si2–O8", "group": "OH₂", "length_ang": 2.61, "bond_order": 0.12, "charge": -0.78, "hydrogen_bonds_accepted": 0, "angle_from_the_leaving_atom": 86}]}], "net_reaction": {"about": "That bond's reaction with the neutral reagent, between separate molecules in the continuum with no explicit water, each at 1 mol/L but for water, which is pure. The path's own products may differ from these, as by taking up water. Against eight measured equilibria, ωB97M-V's net reactions are 28 kJ/mol (109%) too favourable for the four in which HF replaces a borate's OH, and 6 (47%) off on average for the rest.", "smiles": "F[Si](F)(F)[SbH2] + OO >> F[Si](F)(F)[O][SbH2] + O", "free_energy_at_25_C_kJ_per_mol": {"ωB97M-V": -432.7, "PBE0-D3(BJ)": -412.7, "r²SCAN-D4": -426.7, "LC-ωPBE-D3(BJ)": -428.0, "CCSD(T)": -445.4, "ωB97M-V in C-PCM": -426.8}, "energy_without_thermal_terms_by_ωB97M-V_kJ_per_mol": -448.2}, "other_saddles_or_held_points": {"about": "These are the structures' own B3LYP-D4 energies, with no thermal terms, above the reactants' complex. None is on the paths above.", "list": [{"between": ["the products' complex", "intermediate 2"], "is_a_saddle": true, "energy_kJ_per_mol": -50.8, "changing_bonds_ang": ["Si–Sb 2.72", "Sb–O 2.94", "O–O 1.65"]}, {"between": ["the products' complex", "an adduct"], "is_a_saddle": true, "energy_kJ_per_mol": -32.4, "changing_bonds_ang": ["Si–Sb 2.77", "Si–O 1.92", "Sb–O 3.02", "O–O 1.61"]}, {"between": ["intermediate 2", "an adduct"], "is_a_saddle": true, "energy_kJ_per_mol": -30.2, "changing_bonds_ang": ["Si–O 1.83", "O–H 1.50", "O–H 1.49", "O–H 1.04", "O–H 1.24", "O–H 1.04", "O–H 1.18"]}, {"between": ["an adduct", "an adduct"], "is_a_saddle": true, "energy_kJ_per_mol": -15.4, "changing_bonds_ang": ["O–H 1.30", "O–H 1.14", "O–H 1.30", "O–H 1.13"]}, {"between": ["the reactants' complex", "an adduct"], "is_a_saddle": false, "energy_kJ_per_mol": 2.5, "changing_bonds_ang": ["Si–O 3.37"]}, {"between": ["the reactants' complex", "an adduct"], "is_a_saddle": false, "energy_kJ_per_mol": 5.1, "changing_bonds_ang": ["Si–O 3.37"]}]}, "starts_in_the_search": 6837, "doubts": ["Some of these results are doubtful; see the notes after them."], "series": ["SiF₃ bound to a dopant, in which what changes is the group that leaves", "SiF₃–SbH₂ with each etchant"], "structures_ang": {"the separate cluster": ["F -0.429 0.576 -2.085", "Si 0.267 -0.113 -0.807", "F -0.232 -1.643 -0.877", "F 1.824 -0.198 -1.206", "Sb -0.158 1.145 1.396", "H -1.738 0.472 1.376", "H 0.466 -0.238 2.202"], "the reactants' complex": ["F -1.982 -0.123 -0.067", "Si -1.631 0.617 -1.450", "F -2.783 1.743 -1.559", "F -2.046 -0.459 -2.576", "Sb 0.703 1.661 -1.670", "O 2.274 -0.361 1.012", "O 0.845 -0.298 0.709", "O -0.261 -1.773 2.620", "O 0.403 -2.293 -0.960", "O -0.031 1.849 1.976", "H 1.275 0.202 -2.360", "H 0.184 2.216 -3.227", "H 2.668 0.183 0.308", "H -0.524 -1.149 3.312", "H 0.165 -1.203 1.912", "H -0.178 -2.894 -0.472", "H 0.576 -1.536 -0.320", "H 0.311 1.045 1.477", "H 0.032 2.572 1.335"], "held point 1": ["F -2.497 -2.737 1.542", "Si -1.560 -1.526 1.039", "F -1.890 -0.337 2.075", "F -0.086 -2.011 1.482", "Sb -1.840 -1.011 -1.462", "O 0.923 0.529 0.065", "O 1.801 0.257 1.205", "O -0.668 2.371 1.073", "O 1.888 -1.334 -1.558", "O 2.261 2.364 -1.293", "H -2.094 0.632 -1.052", "H -3.514 -1.357 -1.271", "H 1.428 -0.566 1.562", "H -0.078 1.654 0.683", "H -1.356 1.883 1.548", "H 1.146 -1.708 -2.054", "H 1.470 -0.634 -0.971", "H 2.898 1.875 -1.835", "H 1.768 1.654 -0.777"], "intermediate 1": ["F 0.183 3.046 -2.056", "Si -0.275 1.496 -1.517", "F 1.314 1.032 -1.510", "F -0.902 1.131 -2.994", "Sb -1.478 2.657 0.508", "O -0.398 -1.255 -1.491", "O -0.810 -0.029 -0.795", "O 2.108 -1.529 -0.474", "O 1.648 -1.650 2.228", "O -0.897 -0.769 1.839", "H -2.833 1.606 0.546", "H -2.297 3.737 -0.550", "H -0.899 -0.486 0.891", "H 0.503 -1.425 -1.101", "H 2.286 -0.591 -0.654", "H 2.011 -1.586 0.509", "H 1.639 -2.563 2.553", "H -1.597 -1.435 1.906", "H 0.694 -1.387 2.161"], "saddle 1": ["F 0.611 2.228 -1.932", "Si -0.494 1.015 -2.020", "F -1.556 1.296 -3.244", "F 0.482 0.090 -2.986", "Sb -2.125 2.403 -0.314", "O -0.711 -0.127 -0.819", "O 0.063 -1.522 -0.925", "O -0.622 -2.073 1.681", "O 0.779 0.252 2.218", "O 2.336 -0.268 -0.016", "H -1.250 2.125 1.142", "H -3.244 1.151 0.058", "H -0.216 -1.851 -0.031", "H -0.131 -1.269 1.986", "H -0.164 -2.821 2.094", "H 1.399 0.139 1.457", "H 0.153 0.933 1.920", "H 3.068 -0.880 0.151", "H 1.623 -0.820 -0.423"], "the products' complex": ["F -0.179 1.243 -1.430", "Si -1.015 1.360 0.063", "F -1.973 1.529 1.497", "F -1.526 2.857 -0.393", "Sb 0.579 1.443 2.948", "O -0.849 -2.419 -1.119", "O 0.387 1.232 0.917", "O 2.466 -0.322 -0.010", "O 1.117 -0.963 -2.461", "O -1.922 0.017 -0.384", "H 0.012 -0.151 3.287", "H 2.200 0.860 2.849", "H -1.241 -1.561 -0.827", "H 2.140 -0.629 -0.881", "H 0.498 -1.618 -2.066", "H -0.490 -2.815 -0.311", "H 1.733 0.251 0.318", "H -2.613 -0.199 0.260", "H 0.676 -0.114 -2.258"], "intermediate 2": ["F -0.471 2.481 -1.730", "Si 0.290 1.586 -0.516", "F 1.146 2.933 0.033", "F 1.545 1.115 -1.548", "Sb -1.793 1.987 1.130", "O 2.319 0.106 0.713", "O 0.897 0.516 0.776", "O -0.652 0.002 -1.391", "O 0.238 -2.437 -0.891", "O 0.013 -1.833 1.755", "H -2.983 1.536 -0.035", "H -1.872 0.422 1.838", "H 0.247 -0.913 1.467", "H 2.500 0.162 -0.247", "H -1.593 -0.039 -1.152", "H 1.181 -2.546 -1.091", "H -0.277 -0.915 -1.210", "H 0.186 -2.386 0.097", "H -0.923 -1.778 2.002"], "saddle 2": ["F -0.512 2.554 -1.752", "Si 0.378 1.798 -0.540", "F 1.271 3.137 -0.143", "F 1.419 1.162 -1.678", "Sb -1.685 2.068 1.113", "O 2.445 0.327 0.589", "O 1.019 0.716 0.695", "O -0.905 -0.259 -1.506", "O 0.425 -2.566 -0.742", "O 0.263 -1.631 1.826", "H -2.856 1.533 -0.028", "H -1.646 0.517 1.846", "H 0.438 -0.724 1.473", "H 2.522 0.097 -0.357", "H -1.736 -0.271 -1.006", "H -0.083 -3.379 -0.883", "H -0.453 -1.102 -1.261", "H 0.354 -2.378 0.227", "H -0.658 -1.598 2.127"]}, "notes_on_the_results": {"doubts": ["The highest point of the climb is held point 1, and no saddle, so the barrier is only a rough one."]}, "run_times": ["search by a learned potential (OrbMol-v2) plus a model of solvation, 3 runs (12 to 19 atoms): 128 to 1,122 s each on 16 vCPUs (AMD EPYC).", "convergence of saddles, with the descents to their ends, by B3LYP-D4 in C-PCM water, in PySCF, 9 runs (19 atoms): 202 to 1,074 s each on 8 vCPUs (AMD EPYC).", "relaxation of the lowest candidates by B3LYP-D4 in C-PCM water, in PySCF, 5 runs (19 atoms): 295 to 432 s each on 8 vCPUs (AMD EPYC).", "vibrations by B3LYP-D4 in C-PCM water, in PySCF, 7 runs (19 atoms): 316 to 656 s each on 16 vCPUs (AMD EPYC, Intel Xeon).", "def2-TZVPD single points in PySCF, in four functionals in SMD water, and in ωB97M-V also in C-PCM and a vacuum, 18 runs (3 to 19 atoms): 18 to 888 s each on 4 vCPUs (AMD EPYC, Intel Xeon).", "search by a learned potential (OrbMol-v2) plus a model of solvation, 4 runs (3 to 8 atoms): 10 to 158 s each on 4 vCPUs (AMD EPYC, Intel Xeon).", "relaxation of the lowest candidates by B3LYP-D4 in C-PCM water, in PySCF, 6 runs (3 to 12 atoms): 17 to 139 s each on 4 vCPUs (AMD EPYC, Intel Xeon).", "vibrations by B3LYP-D4 in C-PCM water, in PySCF, 6 runs (3 to 12 atoms): 7 to 170 s each on 4 vCPUs (AMD EPYC, Intel Xeon).", "search by a learned potential (OrbMol-v2) plus a model of solvation, with no result as it stopped with an error: 42 s on 16 vCPUs (Intel Xeon)."]}